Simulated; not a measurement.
{"formula": "Li2La2Ti3O10", "space_group": "I4/mmm", "property": "surface energy and band edges", "of": {"face": "(1 0 1)", "termination": "half a plane of O, with La at 0.31 Å beneath it as cut"}, "method": {"name": "r²SCAN on a slab, with HSE06 for the band edges that are marked so", "program": "dft", "known_error": "In our tests on ten faces, ionisation energies were on average 0.4 eV off in HSE06 and 0.8 in r²SCAN, and up to 1.1 and 1.7 too low (MgO), and seven faces' affinities 0.3 and 0.4 eV off on average, and up to 0.9 and 1.2; the surface energy is untested."}, "notes": ["The cut leaves half of one plane on each side, and a face that ends in a whole plane can have very different values.", "The cut breaks 19.5 La–O (2.53 to 2.89 Å), 5.8 Ti–O (1.93 to 1.97 Å) and 3.9 Li–O (2.03 Å) bonds per nm², for the two new faces together.", "The slab is bare and stoichiometric. A learned potential (PET-OMat) chose its cut and starting positions, from which r²SCAN relaxed it, with its middle held. A reconstruction may have been missed.", "The remaining notes are on the crystal's structure and ground state.", "The gap in r²SCAN is typically 20 to 30% too narrow, by our tests."], "caution": "Some of these results are doubtful; see the notes after them.", "structure": {"cell": {"a": 3.851, "c": 26.351}, "sites": [["Li", "4d", 0, 0.5, 0.25], ["La", "4e", 0, 0, 0.4183], ["Ti", "2a", 0, 0, 0], ["Ti", "4e", 0, 0, 0.1591], ["O", "4c", 0, 0.5, 0], ["O", "4e", 0, 0, 0.0731], ["O", "4e", 0, 0, 0.2261], ["O", "8g", 0, 0.5, 0.144]], "relaxed_in": "r²SCAN", "starting_structure": "a calculated one from the Materials Project", "slab": {"atoms": 170, "thickness_A": 19.1, "surface_cell": {"a": 7.7, "b": 13.45, "gamma": 98.2}}}, "values": {"surface_energy_J_per_m2": null, "ionisation_energy_eV": 5.67, "electron_affinity_eV": 3.1, "ionisation_energy_hse06_eV": 6.33, "electron_affinity_hse06_eV": 2.69, "gap_at_face_eV": 2.57, "tensile_surface_stress_averaged_over_directions_N_per_m": 1.0, "outer_atoms_move_out_from_slab_middle_A": {"O": -0.05}}, "ground_state": {"method": "r²SCAN", "program": "dft", "energy_above_hull_meV_per_atom": 15, "magnetic_order": "none"}, "notes_on_the_results": {"notes": ["Relaxed in a learned potential, the crystal would itself distort in this face's cell. That may have lowered the surface energy by up to 0.14 J/m², so it isn't given as a value. The slab's free planes may have distorted too, so its other values are less sure.", "Relaxing moves O atoms by up to 2.2 Å, so the values are of a face that has rearranged, and may no longer end as it was cut.", "The surface energy isn't converged with thickness: a thinner slab gives 1.17 J/m².", "Another cut of this face gives 1.11 J/m², as the mean of its two sides."]}, "run_times": {"this_property": ["The learned potential PET-OMat, first guess at the structure, which DFT may not use (17 atoms): 13 s on 4 vCPUs (AMD EPYC).", "The learned potential PET-OMat, screening and relaxations of candidate slabs, 4 runs: from 2.6 min (at most 128 atoms, 1 face) to 8.0 min (at most 128 atoms, 12 faces) on 16 vCPUs (AMD EPYC), summing to 17 min.", "r²SCAN relaxation in a fixed cell (17 atoms, 25 k-points, cell with vacuum, 6 steps): 18 s on 4 vCPUs (AMD EPYC).", "r²SCAN relaxation in a fixed cell, 7 runs (cell with vacuum): from 10 s (34 atoms, 25 k-points, 2 steps) to 5.3 min (170 atoms, 6 k-points, 18 steps) on 16 vCPUs, summing to 13 min.", "r²SCAN single point, 8 runs: from 9 s (17 atoms, 16 k-points, cell with vacuum) to 44 s (34 atoms, 80 k-points) on 4 vCPUs (AMD EPYC), summing to 3.1 min.", "r²SCAN single point, 13 runs: from 9 s (34 atoms, 42 k-points) to 4.2 min (85 atoms, 60 k-points, cell with vacuum) on 16 vCPUs, summing to 15 min.", "r²SCAN single point with band energies, 4 runs (cell with vacuum): from 26 s (34 atoms, 36 k-points, bands at 39 k-points) to 3.9 min (170 atoms, 8 k-points, bands at 15 k-points) on 16 vCPUs (AMD EPYC), summing to 9.9 min.", "r²SCAN single point with band energies (17 atoms, 49 k-points, bands at 1 k-point): 8 s on 4 vCPUs (AMD EPYC).", "HSE06 single point with band energies (17 atoms, 49 k-points, bands at 2 k-points): 13 s on 16 vCPUs (AMD EPYC).", "HSE06 single point, 4 runs (cell with vacuum): from 16 s (17 atoms, 16 k-points) to 5.5 min (102 atoms, 5 k-points) on 16 vCPUs (AMD EPYC), summing to 8.7 min.", "Together these used 17 vCPU-hours.", "These runs were for 5 cuts of its faces together."]}}